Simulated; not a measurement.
{"series": "A film of a polar (Pca2₁) fluorite-type crystal (111), 6 cation planes thick, at the polar bulk's lattice, between Ru(0001) electrodes, with 1/2 N added for each outermost cation at the top face", "what_changes": "the film", "about": "These values are gathered from the members' own records, and the series may have further members that aren't given here. A pair of members is compared in the methods that have both. The methods disagree on it if two put it in opposite orders, each by more than any stated margin, and it's otherwise too close to tell if one is within that margin. Signs are counted likewise. A percentage is null where the mean size is within the margin. Agreement between methods doesn't show that they're right.", "quantities": [{"quantity": "the electron barrier at the top electrode, with the polarisation pointing towards it, with HSE06's band edges, in eV", "methods_and_checks": ["Each is a shorted, periodic stack at 0 K, relaxed in r²SCAN+rVV10 in VASP from one domain, with interfaces that the learned potential PET-MAD proposed. The other methods are single points on that structure. The electrodes are strained onto the film, by amounts and in cells that can differ between members. An alloy is one ordered arrangement. A stack with an electrode of pure Fe, Co or Ni has collinear spin, and any other has no spin, even if it's magnetic. A barrier is the distance from the Fermi level to the film's band edge, extrapolated to its outermost cations along the straight line of the electrostatic potential at its middle's atoms, whose slope is the field. In a polar (001) fluorite that line is fitted with a tail from each face, which falls to 31% a plane, so its field is the one that the middle would have without the faces' distortions. The values with HSE06's edges are r²SCAN+rVV10's, moved by HSE06's shift of the edge in the film's bulk, so for one bulk their changes are r²SCAN+rVV10's own. These ideal interfaces miss our marks against measured ones, which are rough, oxidised and full of defects. Our 52 barriers with HSE06's edges are a mean of 0.6 eV (28%) off, counting three that we couldn't calculate as wholly wrong, and their changes between electrodes 0.47 eV (94%), with 71% of signs right. In GaN the Fermi level always came out too near the valence band, by up to 1.2 eV. In our own tests, HSE06 in the whole stack differed from its edges alone by a mean of 0.15 eV, and by up to 0.7 (25%). An electrode twice as thick moved two stacks' barriers by up to 0.07 eV (3%), and Quantum ESPRESSO matched VASP's PBEsol barriers to a mean of 0.01 eV (under 1%). Faces of nearly the same energy can have very different barriers, and the search can miss a lower one. Between HfO₂, Hf₀.₅Zr₀.₅O₂ and ZrO₂ on one electrode, beyond the usual shift between those films, 30% of the barriers differed by over 0.25 eV (14% of their mean), and the worst by 2.5 eV, which can reverse the change on switching. So such a difference may come from the face that was found, and not from the film or electrode."], "members": [{"member": "HfO₂", "note": "Its cell has 45 Å², with an electrode strained by up to 2%.", "HSE06's edges on r²SCAN+rVV10's line-up": 2.93}, {"member": "Hf₀.₅Zr₀.₅O₂", "note": "Its cell has 45 Å², with an electrode strained by up to 3%.", "HSE06's edges on r²SCAN+rVV10's line-up": 2.59}, {"member": "ZrO₂", "note": "Its cell has 46 Å², with an electrode strained by up to 3%.", "HSE06's edges on r²SCAN+rVV10's line-up": 2.45}]}, {"quantity": "the electron barrier at the top electrode, with the polarisation pointing towards it, in eV", "methods_and_checks": ["Each is a shorted, periodic stack at 0 K, relaxed in r²SCAN+rVV10 in VASP from one domain, with interfaces that the learned potential PET-MAD proposed. The other methods are single points on that structure. The electrodes are strained onto the film, by amounts and in cells that can differ between members. An alloy is one ordered arrangement. A stack with an electrode of pure Fe, Co or Ni has collinear spin, and any other has no spin, even if it's magnetic. A barrier is the distance from the Fermi level to the film's band edge, extrapolated to its outermost cations along the straight line of the electrostatic potential at its middle's atoms, whose slope is the field. In a polar (001) fluorite that line is fitted with a tail from each face, which falls to 31% a plane, so its field is the one that the middle would have without the faces' distortions. These ideal interfaces miss our marks against measured ones, which are rough, oxidised and full of defects. Our 52 barriers with HSE06's edges are a mean of 0.6 eV (28%) off, counting three that we couldn't calculate as wholly wrong, and their changes between electrodes 0.47 eV (94%), with 71% of signs right. In GaN the Fermi level always came out too near the valence band, by up to 1.2 eV. In our own tests, HSE06 in the whole stack differed from its edges alone by a mean of 0.15 eV, and by up to 0.7 (25%). An electrode twice as thick moved two stacks' barriers by up to 0.07 eV (3%), and Quantum ESPRESSO matched VASP's PBEsol barriers to a mean of 0.01 eV (under 1%). Faces of nearly the same energy can have very different barriers, and the search can miss a lower one. Between HfO₂, Hf₀.₅Zr₀.₅O₂ and ZrO₂ on one electrode, beyond the usual shift between those films, 30% of the barriers differed by over 0.25 eV (14% of their mean), and the worst by 2.5 eV, which can reverse the change on switching. So such a difference may come from the face that was found, and not from the film or electrode."], "members": [{"member": "HfO₂", "note": "Its cell has 45 Å², with an electrode strained by up to 2%.", "r²SCAN+rVV10": 2.51, "PBEsol": 2.2, "LDA": 2.11, "RPBE": 2.33, "TASK": 3.04}, {"member": "Hf₀.₅Zr₀.₅O₂", "note": "Its cell has 45 Å², with an electrode strained by up to 3%.", "r²SCAN+rVV10": 2.16, "PBEsol": 1.88, "LDA": 1.83, "RPBE": 1.94, "TASK": 2.56}, {"member": "ZrO₂", "note": "Its cell has 46 Å², with an electrode strained by up to 3%.", "r²SCAN+rVV10": 2.04, "PBEsol": 1.75, "LDA": 1.71, "RPBE": 1.8, "TASK": 2.4}], "agreement": {"margin": 0.05, "all methods": {"on_each_member's_sign": {"agree": 3, "disagree": 0}, "on_each_pair's_order": {"agree": 3, "disagree": 0}}, "PBEsol against r²SCAN+rVV10": {"on_each_member's_sign": {"agree": 3, "disagree": 0}, "on_each_pair's_order": {"agree": 3, "disagree": 0}, "mean_difference": -0.293, "mean_absolute_difference_as_percent_of_the_mean_size": 13.1, "mean_absolute_difference_in_changes_between_members_as_percent_of_their_mean_size": 6.4}, "LDA against r²SCAN+rVV10": {"on_each_member's_sign": {"agree": 3, "disagree": 0}, "on_each_pair's_order": {"agree": 3, "disagree": 0}, "mean_difference": -0.353, "mean_absolute_difference_as_percent_of_the_mean_size": 15.8, "mean_absolute_difference_in_changes_between_members_as_percent_of_their_mean_size": 14.9}, "RPBE against r²SCAN+rVV10": {"on_each_member's_sign": {"agree": 3, "disagree": 0}, "on_each_pair's_order": {"agree": 3, "disagree": 0}, "mean_difference": -0.213, "mean_absolute_difference_as_percent_of_the_mean_size": 9.5, "mean_absolute_difference_in_changes_between_members_as_percent_of_their_mean_size": 12.8}, "TASK against r²SCAN+rVV10": {"on_each_member's_sign": {"agree": 3, "disagree": 0}, "on_each_pair's_order": {"agree": 3, "disagree": 0}, "mean_difference": 0.43, "mean_absolute_difference_as_percent_of_the_mean_size": 19.2, "mean_absolute_difference_in_changes_between_members_as_percent_of_their_mean_size": 36.2}}}, {"quantity": "the electron barrier at the top electrode, with the polarisation pointing away from it, with HSE06's band edges, in eV", "methods_and_checks": ["Each is a shorted, periodic stack at 0 K, relaxed in r²SCAN+rVV10 in VASP from one domain, with interfaces that the learned potential PET-MAD proposed. The other methods are single points on that structure. The electrodes are strained onto the film, by amounts and in cells that can differ between members. An alloy is one ordered arrangement. A stack with an electrode of pure Fe, Co or Ni has collinear spin, and any other has no spin, even if it's magnetic. A barrier is the distance from the Fermi level to the film's band edge, extrapolated to its outermost cations along the straight line of the electrostatic potential at its middle's atoms, whose slope is the field. In a polar (001) fluorite that line is fitted with a tail from each face, which falls to 31% a plane, so its field is the one that the middle would have without the faces' distortions. The values with HSE06's edges are r²SCAN+rVV10's, moved by HSE06's shift of the edge in the film's bulk, so for one bulk their changes are r²SCAN+rVV10's own. These ideal interfaces miss our marks against measured ones, which are rough, oxidised and full of defects. Our 52 barriers with HSE06's edges are a mean of 0.6 eV (28%) off, counting three that we couldn't calculate as wholly wrong, and their changes between electrodes 0.47 eV (94%), with 71% of signs right. In GaN the Fermi level always came out too near the valence band, by up to 1.2 eV. In our own tests, HSE06 in the whole stack differed from its edges alone by a mean of 0.15 eV, and by up to 0.7 (25%). An electrode twice as thick moved two stacks' barriers by up to 0.07 eV (3%), and Quantum ESPRESSO matched VASP's PBEsol barriers to a mean of 0.01 eV (under 1%). Faces of nearly the same energy can have very different barriers, and the search can miss a lower one. Between HfO₂, Hf₀.₅Zr₀.₅O₂ and ZrO₂ on one electrode, beyond the usual shift between those films, 30% of the barriers differed by over 0.25 eV (14% of their mean), and the worst by 2.5 eV, which can reverse the change on switching. So such a difference may come from the face that was found, and not from the film or electrode."], "members": [{"member": "HfO₂", "note": "Its cell has 45 Å², with an electrode strained by up to 2%.", "HSE06's edges on r²SCAN+rVV10's line-up": 2.91}, {"member": "Hf₀.₅Zr₀.₅O₂", "note": "Its cell has 45 Å², with an electrode strained by up to 3%.", "HSE06's edges on r²SCAN+rVV10's line-up": 2.54}, {"member": "ZrO₂", "note": "Its cell has 46 Å², with an electrode strained by up to 3%.", "HSE06's edges on r²SCAN+rVV10's line-up": 2.32}]}, {"quantity": "the electron barrier at the top electrode, with the polarisation pointing away from it, in eV", "methods_and_checks": ["Each is a shorted, periodic stack at 0 K, relaxed in r²SCAN+rVV10 in VASP from one domain, with interfaces that the learned potential PET-MAD proposed. The other methods are single points on that structure. The electrodes are strained onto the film, by amounts and in cells that can differ between members. An alloy is one ordered arrangement. A stack with an electrode of pure Fe, Co or Ni has collinear spin, and any other has no spin, even if it's magnetic. A barrier is the distance from the Fermi level to the film's band edge, extrapolated to its outermost cations along the straight line of the electrostatic potential at its middle's atoms, whose slope is the field. In a polar (001) fluorite that line is fitted with a tail from each face, which falls to 31% a plane, so its field is the one that the middle would have without the faces' distortions. These ideal interfaces miss our marks against measured ones, which are rough, oxidised and full of defects. Our 52 barriers with HSE06's edges are a mean of 0.6 eV (28%) off, counting three that we couldn't calculate as wholly wrong, and their changes between electrodes 0.47 eV (94%), with 71% of signs right. In GaN the Fermi level always came out too near the valence band, by up to 1.2 eV. In our own tests, HSE06 in the whole stack differed from its edges alone by a mean of 0.15 eV, and by up to 0.7 (25%). An electrode twice as thick moved two stacks' barriers by up to 0.07 eV (3%), and Quantum ESPRESSO matched VASP's PBEsol barriers to a mean of 0.01 eV (under 1%). Faces of nearly the same energy can have very different barriers, and the search can miss a lower one. Between HfO₂, Hf₀.₅Zr₀.₅O₂ and ZrO₂ on one electrode, beyond the usual shift between those films, 30% of the barriers differed by over 0.25 eV (14% of their mean), and the worst by 2.5 eV, which can reverse the change on switching. So such a difference may come from the face that was found, and not from the film or electrode."], "members": [{"member": "HfO₂", "note": "Its cell has 45 Å², with an electrode strained by up to 2%.", "r²SCAN+rVV10": 2.48, "PBEsol": 2.16, "LDA": 2.08, "RPBE": 2.31, "TASK": 3.03}, {"member": "Hf₀.₅Zr₀.₅O₂", "note": "Its cell has 45 Å², with an electrode strained by up to 3%.", "r²SCAN+rVV10": 2.12, "PBEsol": 1.82, "LDA": 1.77, "RPBE": 1.89, "TASK": 2.52}, {"member": "ZrO₂", "note": "Its cell has 46 Å², with an electrode strained by up to 3%.", "r²SCAN+rVV10": 1.91, "PBEsol": 1.63, "LDA": 1.6, "RPBE": 1.69, "TASK": 2.28}], "agreement": {"margin": 0.05, "all methods": {"on_each_member's_sign": {"agree": 3, "disagree": 0}, "on_each_pair's_order": {"agree": 3, "disagree": 0}}, "PBEsol against r²SCAN+rVV10": {"on_each_member's_sign": {"agree": 3, "disagree": 0}, "on_each_pair's_order": {"agree": 3, "disagree": 0}, "mean_difference": -0.3, "mean_absolute_difference_as_percent_of_the_mean_size": 13.8, "mean_absolute_difference_in_changes_between_members_as_percent_of_their_mean_size": 7.0}, "LDA against r²SCAN+rVV10": {"on_each_member's_sign": {"agree": 3, "disagree": 0}, "on_each_pair's_order": {"agree": 3, "disagree": 0}, "mean_difference": -0.353, "mean_absolute_difference_as_percent_of_the_mean_size": 16.3, "mean_absolute_difference_in_changes_between_members_as_percent_of_their_mean_size": 15.8}, "RPBE against r²SCAN+rVV10": {"on_each_member's_sign": {"agree": 3, "disagree": 0}, "on_each_pair's_order": {"agree": 3, "disagree": 0}, "mean_difference": -0.207, "mean_absolute_difference_as_percent_of_the_mean_size": 9.5, "mean_absolute_difference_in_changes_between_members_as_percent_of_their_mean_size": 10.5}, "TASK against r²SCAN+rVV10": {"on_each_member's_sign": {"agree": 3, "disagree": 0}, "on_each_pair's_order": {"agree": 3, "disagree": 0}, "mean_difference": 0.44, "mean_absolute_difference_as_percent_of_the_mean_size": 20.3, "mean_absolute_difference_in_changes_between_members_as_percent_of_their_mean_size": 31.6}}}, {"quantity": "the upward polarisation in the film's middle, as a share of the bulk's at the same strain, after relaxing from the upward state", "methods_and_checks": ["Each is a shorted, periodic stack at 0 K, relaxed in r²SCAN+rVV10 in VASP from one domain, with interfaces that the learned potential PET-MAD proposed. The other methods are single points on that structure. The electrodes are strained onto the film, by amounts and in cells that can differ between members. An alloy is one ordered arrangement. A stack with an electrode of pure Fe, Co or Ni has collinear spin, and any other has no spin, even if it's magnetic. The barriers' changes on switching also miss our mark. Eight are a mean of 0.7 eV (130%) from measured ones, which is worse than guessing no change. SrRuO₃'s screening length on BaTiO₃ is 2.1 and 3.4 times two measured ones. An electrode twice as thick moved two stacks' changes by 0.05 eV (14 and 10%). Faces of nearly the same energy can have very different barriers, and the search can miss a lower one. Between HfO₂, Hf₀.₅Zr₀.₅O₂ and ZrO₂ on one electrode, beyond the usual shift between those films, 30% of the barriers differed by over 0.25 eV (14% of their mean), and the worst by 2.5 eV, which can reverse the change on switching. So such a difference may come from the face that was found, and not from the film or electrode."], "members": [{"member": "HfO₂", "note": "Its cell has 45 Å², with an electrode strained by up to 2%.", "r²SCAN+rVV10": 1.14}, {"member": "Hf₀.₅Zr₀.₅O₂", "note": "Its cell has 45 Å², with an electrode strained by up to 3%.", "r²SCAN+rVV10": 1.16}, {"member": "ZrO₂", "note": "Its cell has 46 Å², with an electrode strained by up to 3%.", "r²SCAN+rVV10": 1.21}]}, {"quantity": "the downward polarisation in the film's middle, as a share of the bulk's at the same strain, after relaxing from the downward state", "methods_and_checks": ["Each is a shorted, periodic stack at 0 K, relaxed in r²SCAN+rVV10 in VASP from one domain, with interfaces that the learned potential PET-MAD proposed. The other methods are single points on that structure. The electrodes are strained onto the film, by amounts and in cells that can differ between members. An alloy is one ordered arrangement. A stack with an electrode of pure Fe, Co or Ni has collinear spin, and any other has no spin, even if it's magnetic. The barriers' changes on switching also miss our mark. Eight are a mean of 0.7 eV (130%) from measured ones, which is worse than guessing no change. SrRuO₃'s screening length on BaTiO₃ is 2.1 and 3.4 times two measured ones. An electrode twice as thick moved two stacks' changes by 0.05 eV (14 and 10%). Faces of nearly the same energy can have very different barriers, and the search can miss a lower one. Between HfO₂, Hf₀.₅Zr₀.₅O₂ and ZrO₂ on one electrode, beyond the usual shift between those films, 30% of the barriers differed by over 0.25 eV (14% of their mean), and the worst by 2.5 eV, which can reverse the change on switching. So such a difference may come from the face that was found, and not from the film or electrode."], "members": [{"member": "HfO₂", "note": "Its cell has 45 Å², with an electrode strained by up to 2%.", "r²SCAN+rVV10": 0.94}, {"member": "Hf₀.₅Zr₀.₅O₂", "note": "Its cell has 45 Å², with an electrode strained by up to 3%.", "r²SCAN+rVV10": 0.96}, {"member": "ZrO₂", "note": "Its cell has 46 Å², with an electrode strained by up to 3%.", "r²SCAN+rVV10": 0.99}]}, {"quantity": "the top electrode's electron barrier with the polarisation pointing away from it, less that with it pointing towards it, in eV", "methods_and_checks": ["Each is a shorted, periodic stack at 0 K, relaxed in r²SCAN+rVV10 in VASP from one domain, with interfaces that the learned potential PET-MAD proposed. The other methods are single points on that structure. The electrodes are strained onto the film, by amounts and in cells that can differ between members. An alloy is one ordered arrangement. A stack with an electrode of pure Fe, Co or Ni has collinear spin, and any other has no spin, even if it's magnetic. A barrier is the distance from the Fermi level to the film's band edge, extrapolated to its outermost cations along the straight line of the electrostatic potential at its middle's atoms, whose slope is the field. In a polar (001) fluorite that line is fitted with a tail from each face, which falls to 31% a plane, so its field is the one that the middle would have without the faces' distortions. A cubic electrode on a perovskite starts from one registry in both polarities, and otherwise each polarity has its own lowest interfaces. A change in their bonding can outweigh the imperfect screening, and reverse the sign. The barriers' changes on switching also miss our mark. Eight are a mean of 0.7 eV (130%) from measured ones, which is worse than guessing no change. SrRuO₃'s screening length on BaTiO₃ is 2.1 and 3.4 times two measured ones. An electrode twice as thick moved two stacks' changes by 0.05 eV (14 and 10%). Faces of nearly the same energy can have very different barriers, and the search can miss a lower one. Between HfO₂, Hf₀.₅Zr₀.₅O₂ and ZrO₂ on one electrode, beyond the usual shift between those films, 30% of the barriers differed by over 0.25 eV (14% of their mean), and the worst by 2.5 eV, which can reverse the change on switching. So such a difference may come from the face that was found, and not from the film or electrode."], "members": [{"member": "HfO₂", "note": "Its cell has 45 Å², with an electrode strained by up to 2%.", "r²SCAN+rVV10": -0.02, "PBEsol": -0.04, "LDA": -0.04, "RPBE": -0.02, "TASK": -0.01}, {"member": "Hf₀.₅Zr₀.₅O₂", "note": "Its cell has 45 Å², with an electrode strained by up to 3%.", "r²SCAN+rVV10": -0.05, "PBEsol": -0.06, "LDA": -0.05, "RPBE": -0.05, "TASK": -0.04}, {"member": "ZrO₂", "note": "Its cell has 46 Å², with an electrode strained by up to 3%.", "r²SCAN+rVV10": -0.13, "PBEsol": -0.12, "LDA": -0.12, "RPBE": -0.11, "TASK": -0.12}], "agreement": {"margin": 0.05, "all methods": {"on_each_member's_sign": {"agree": 1, "disagree": 0, "too_close_to_tell": 2}, "on_each_pair's_order": {"agree": 2, "disagree": 0, "too_close_to_tell": 1}}, "PBEsol against r²SCAN+rVV10": {"on_each_member's_sign": {"agree": 1, "disagree": 0, "too_close_to_tell": 2}, "on_each_pair's_order": {"agree": 2, "disagree": 0, "too_close_to_tell": 1}, "mean_difference": -0.00667, "mean_absolute_difference_as_percent_of_the_mean_size": 20.0, "mean_absolute_difference_in_changes_between_members_as_percent_of_their_mean_size": 27.3}, "LDA against r²SCAN+rVV10": {"on_each_member's_sign": {"agree": 1, "disagree": 0, "too_close_to_tell": 2}, "on_each_pair's_order": {"agree": 2, "disagree": 0, "too_close_to_tell": 1}, "mean_difference": -0.00333, "mean_absolute_difference_as_percent_of_the_mean_size": 15.0, "mean_absolute_difference_in_changes_between_members_as_percent_of_their_mean_size": 27.3}, "RPBE against r²SCAN+rVV10": {"on_each_member's_sign": {"agree": 1, "disagree": 0, "too_close_to_tell": 2}, "on_each_pair's_order": {"agree": 2, "disagree": 0, "too_close_to_tell": 1}, "mean_difference": 0.00667, "mean_absolute_difference_as_percent_of_the_mean_size": 10.0, "mean_absolute_difference_in_changes_between_members_as_percent_of_their_mean_size": 18.2}, "TASK against r²SCAN+rVV10": {"on_each_member's_sign": {"agree": 1, "disagree": 0, "too_close_to_tell": 2}, "on_each_pair's_order": {"agree": 2, "disagree": 0, "too_close_to_tell": 1}, "mean_difference": 0.01, "mean_absolute_difference_as_percent_of_the_mean_size": 15.0, "mean_absolute_difference_in_changes_between_members_as_percent_of_their_mean_size": 0.0}}}, {"quantity": "the top electrode's effective screening length, in Å", "methods_and_checks": ["Each is a shorted, periodic stack at 0 K, relaxed in r²SCAN+rVV10 in VASP from one domain, with interfaces that the learned potential PET-MAD proposed. The other methods are single points on that structure. The electrodes are strained onto the film, by amounts and in cells that can differ between members. An alloy is one ordered arrangement. A stack with an electrode of pure Fe, Co or Ni has collinear spin, and any other has no spin, even if it's magnetic. A barrier is the distance from the Fermi level to the film's band edge, extrapolated to its outermost cations along the straight line of the electrostatic potential at its middle's atoms, whose slope is the field. In a polar (001) fluorite that line is fitted with a tail from each face, which falls to 31% a plane, so its field is the one that the middle would have without the faces' distortions. The effective screening length is ε₀ times the barrier's change on switching, over the displacement field's. A cubic electrode on a perovskite starts from one registry in both polarities, and otherwise each polarity has its own lowest interfaces. A change in their bonding can outweigh the imperfect screening, and reverse the sign. The barriers' changes on switching also miss our mark. Eight are a mean of 0.7 eV (130%) from measured ones, which is worse than guessing no change. SrRuO₃'s screening length on BaTiO₃ is 2.1 and 3.4 times two measured ones. An electrode twice as thick moved two stacks' changes by 0.05 eV (14 and 10%). Faces of nearly the same energy can have very different barriers, and the search can miss a lower one. Between HfO₂, Hf₀.₅Zr₀.₅O₂ and ZrO₂ on one electrode, beyond the usual shift between those films, 30% of the barriers differed by over 0.25 eV (14% of their mean), and the worst by 2.5 eV, which can reverse the change on switching. So such a difference may come from the face that was found, and not from the film or electrode."], "members": [{"member": "HfO₂", "note": "Its cell has 45 Å², with an electrode strained by up to 2%.", "r²SCAN+rVV10": -0.003}, {"member": "Hf₀.₅Zr₀.₅O₂", "note": "Its cell has 45 Å², with an electrode strained by up to 3%.", "r²SCAN+rVV10": -0.006}, {"member": "ZrO₂", "note": "Its cell has 46 Å², with an electrode strained by up to 3%.", "r²SCAN+rVV10": -0.016}]}, {"quantity": "the built-in voltage, as the top's electron barrier less the bottom's at no displacement field, in V", "methods_and_checks": ["Each is a shorted, periodic stack at 0 K, relaxed in r²SCAN+rVV10 in VASP from one domain, with interfaces that the learned potential PET-MAD proposed. The other methods are single points on that structure. The electrodes are strained onto the film, by amounts and in cells that can differ between members. An alloy is one ordered arrangement. A stack with an electrode of pure Fe, Co or Ni has collinear spin, and any other has no spin, even if it's magnetic. A barrier is the distance from the Fermi level to the film's band edge, extrapolated to its outermost cations along the straight line of the electrostatic potential at its middle's atoms, whose slope is the field. In a polar (001) fluorite that line is fitted with a tail from each face, which falls to 31% a plane, so its field is the one that the middle would have without the faces' distortions. The four built-in voltages that we checked against measurements were a mean of 1.3 V (about 190%) off, and two had the wrong sign. Faces of nearly the same energy can have very different barriers, and the search can miss a lower one. Between HfO₂, Hf₀.₅Zr₀.₅O₂ and ZrO₂ on one electrode, beyond the usual shift between those films, 30% of the barriers differed by over 0.25 eV (14% of their mean), and the worst by 2.5 eV, which can reverse the change on switching. So such a difference may come from the face that was found, and not from the film or electrode."], "members": [{"member": "HfO₂", "note": "Its cell has 45 Å², with an electrode strained by up to 2%.", "r²SCAN+rVV10": 0.25, "PBEsol": 0.23, "LDA": 0.23, "RPBE": 0.23, "TASK": 0.28}, {"member": "Hf₀.₅Zr₀.₅O₂", "note": "Its cell has 45 Å², with an electrode strained by up to 3%.", "r²SCAN+rVV10": 0.18, "PBEsol": 0.16, "LDA": 0.17, "RPBE": 0.16, "TASK": 0.21}, {"member": "ZrO₂", "note": "Its cell has 46 Å², with an electrode strained by up to 3%.", "r²SCAN+rVV10": 0.17, "PBEsol": 0.15, "LDA": 0.16, "RPBE": 0.15, "TASK": 0.2}], "agreement": {"margin": 0.05, "all methods": {"on_each_member's_sign": {"agree": 3, "disagree": 0}, "on_each_pair's_order": {"agree": 2, "disagree": 0, "too_close_to_tell": 1}}, "PBEsol against r²SCAN+rVV10": {"on_each_member's_sign": {"agree": 3, "disagree": 0}, "on_each_pair's_order": {"agree": 2, "disagree": 0, "too_close_to_tell": 1}, "mean_difference": -0.02, "mean_absolute_difference_as_percent_of_the_mean_size": 10.0, "mean_absolute_difference_in_changes_between_members_as_percent_of_their_mean_size": 0.0}, "LDA against r²SCAN+rVV10": {"on_each_member's_sign": {"agree": 3, "disagree": 0}, "on_each_pair's_order": {"agree": 2, "disagree": 0, "too_close_to_tell": 1}, "mean_difference": -0.0133, "mean_absolute_difference_as_percent_of_the_mean_size": 6.7, "mean_absolute_difference_in_changes_between_members_as_percent_of_their_mean_size": 12.5}, "RPBE against r²SCAN+rVV10": {"on_each_member's_sign": {"agree": 3, "disagree": 0}, "on_each_pair's_order": {"agree": 2, "disagree": 0, "too_close_to_tell": 1}, "mean_difference": -0.02, "mean_absolute_difference_as_percent_of_the_mean_size": 10.0, "mean_absolute_difference_in_changes_between_members_as_percent_of_their_mean_size": 0.0}, "TASK against r²SCAN+rVV10": {"on_each_member's_sign": {"agree": 3, "disagree": 0}, "on_each_pair's_order": {"agree": 2, "disagree": 0, "too_close_to_tell": 1}, "mean_difference": 0.03, "mean_absolute_difference_as_percent_of_the_mean_size": 15.0, "mean_absolute_difference_in_changes_between_members_as_percent_of_their_mean_size": 0.0}}}, {"quantity": "the energy polarised upwards less downwards, in J/m²", "methods_and_checks": ["Each is a shorted, periodic stack at 0 K, relaxed in r²SCAN+rVV10 in VASP from one domain, with interfaces that the learned potential PET-MAD proposed. The other methods are single points on that structure. The electrodes are strained onto the film, by amounts and in cells that can differ between members. An alloy is one ordered arrangement. A stack with an electrode of pure Fe, Co or Ni has collinear spin, and any other has no spin, even if it's magnetic. These energies have no measured values to be checked against. Faces of nearly the same energy can have very different barriers, and the search can miss a lower one. Between HfO₂, Hf₀.₅Zr₀.₅O₂ and ZrO₂ on one electrode, beyond the usual shift between those films, 30% of the barriers differed by over 0.25 eV (14% of their mean), and the worst by 2.5 eV, which can reverse the change on switching. So such a difference may come from the face that was found, and not from the film or electrode."], "members": [{"member": "HfO₂", "note": "Its cell has 45 Å², with an electrode strained by up to 2%.", "r²SCAN+rVV10": -0.43, "PBEsol": -0.42, "LDA": -0.43, "RPBE": -0.36}, {"member": "Hf₀.₅Zr₀.₅O₂", "note": "Its cell has 45 Å², with an electrode strained by up to 3%.", "r²SCAN+rVV10": -0.47, "PBEsol": -0.46, "LDA": -0.48, "RPBE": -0.37}, {"member": "ZrO₂", "note": "Its cell has 46 Å², with an electrode strained by up to 3%.", "r²SCAN+rVV10": -0.45, "PBEsol": -0.44, "LDA": -0.46, "RPBE": -0.36}], "agreement": {"margin": 0.03, "all methods": {"on_each_member's_sign": {"agree": 3, "disagree": 0}, "on_each_pair's_order": {"agree": 0, "disagree": 0, "too_close_to_tell": 3}}, "PBEsol against r²SCAN+rVV10": {"on_each_member's_sign": {"agree": 3, "disagree": 0}, "on_each_pair's_order": {"agree": 1, "disagree": 0, "too_close_to_tell": 2}, "mean_difference": 0.01, "mean_absolute_difference_as_percent_of_the_mean_size": 2.2, "mean_absolute_difference_in_changes_between_members_as_percent_of_their_mean_size": null}, "LDA against r²SCAN+rVV10": {"on_each_member's_sign": {"agree": 3, "disagree": 0}, "on_each_pair's_order": {"agree": 1, "disagree": 0, "too_close_to_tell": 2}, "mean_difference": -0.00667, "mean_absolute_difference_as_percent_of_the_mean_size": 1.5, "mean_absolute_difference_in_changes_between_members_as_percent_of_their_mean_size": null}, "RPBE against r²SCAN+rVV10": {"on_each_member's_sign": {"agree": 3, "disagree": 0}, "on_each_pair's_order": {"agree": 0, "disagree": 0, "too_close_to_tell": 3}, "mean_difference": 0.0867, "mean_absolute_difference_as_percent_of_the_mean_size": 19.3, "mean_absolute_difference_in_changes_between_members_as_percent_of_their_mean_size": null}}}, {"quantity": "the energy of the change, with the film polarised upwards, in eV for each atom or OH added, removed or replaced, against the gases' molecules", "methods_and_checks": ["Each is a shorted, periodic stack at 0 K, relaxed in r²SCAN+rVV10 in VASP from one domain, with interfaces that the learned potential PET-MAD proposed. The other methods are single points on that structure. The electrodes are strained onto the film, by amounts and in cells that can differ between members. An alloy is one ordered arrangement. A stack with an electrode of pure Fe, Co or Ni has collinear spin, and any other has no spin, even if it's magnetic. These energies have no measured values to be checked against. Faces of nearly the same energy can have very different barriers, and the search can miss a lower one. Between HfO₂, Hf₀.₅Zr₀.₅O₂ and ZrO₂ on one electrode, beyond the usual shift between those films, 30% of the barriers differed by over 0.25 eV (14% of their mean), and the worst by 2.5 eV, which can reverse the change on switching. So such a difference may come from the face that was found, and not from the film or electrode."], "members": [{"member": "HfO₂", "note": "Its cell has 45 Å², with an electrode strained by up to 2%.", "r²SCAN+rVV10": -1.17, "PBEsol": -1.12, "LDA": -1.45, "RPBE": -0.46}, {"member": "Hf₀.₅Zr₀.₅O₂", "note": "Its cell has 45 Å², with an electrode strained by up to 3%.", "r²SCAN+rVV10": -1.15, "PBEsol": -1.11, "LDA": -1.45, "RPBE": -0.42}, {"member": "ZrO₂", "note": "Its cell has 46 Å², with an electrode strained by up to 3%.", "r²SCAN+rVV10": -1.17, "PBEsol": -1.12, "LDA": -1.47, "RPBE": -0.41}], "agreement": {"margin": 0.05, "all methods": {"on_each_member's_sign": {"agree": 3, "disagree": 0}, "on_each_pair's_order": {"agree": 0, "disagree": 0, "too_close_to_tell": 3}}, "PBEsol against r²SCAN+rVV10": {"on_each_member's_sign": {"agree": 3, "disagree": 0}, "on_each_pair's_order": {"agree": 0, "disagree": 0, "too_close_to_tell": 3}, "mean_difference": 0.0467, "mean_absolute_difference_as_percent_of_the_mean_size": 4.0, "mean_absolute_difference_in_changes_between_members_as_percent_of_their_mean_size": null}, "LDA against r²SCAN+rVV10": {"on_each_member's_sign": {"agree": 3, "disagree": 0}, "on_each_pair's_order": {"agree": 0, "disagree": 0, "too_close_to_tell": 3}, "mean_difference": -0.293, "mean_absolute_difference_as_percent_of_the_mean_size": 25.2, "mean_absolute_difference_in_changes_between_members_as_percent_of_their_mean_size": null}, "RPBE against r²SCAN+rVV10": {"on_each_member's_sign": {"agree": 3, "disagree": 0}, "on_each_pair's_order": {"agree": 0, "disagree": 0, "too_close_to_tell": 3}, "mean_difference": 0.733, "mean_absolute_difference_as_percent_of_the_mean_size": 63.0, "mean_absolute_difference_in_changes_between_members_as_percent_of_their_mean_size": null}}}, {"quantity": "the energy of the change, with the film polarised downwards, in eV for each atom or OH added, removed or replaced, against the gases' molecules", "methods_and_checks": ["Each is a shorted, periodic stack at 0 K, relaxed in r²SCAN+rVV10 in VASP from one domain, with interfaces that the learned potential PET-MAD proposed. The other methods are single points on that structure. The electrodes are strained onto the film, by amounts and in cells that can differ between members. An alloy is one ordered arrangement. A stack with an electrode of pure Fe, Co or Ni has collinear spin, and any other has no spin, even if it's magnetic. These energies have no measured values to be checked against. Faces of nearly the same energy can have very different barriers, and the search can miss a lower one. Between HfO₂, Hf₀.₅Zr₀.₅O₂ and ZrO₂ on one electrode, beyond the usual shift between those films, 30% of the barriers differed by over 0.25 eV (14% of their mean), and the worst by 2.5 eV, which can reverse the change on switching. So such a difference may come from the face that was found, and not from the film or electrode."], "members": [{"member": "HfO₂", "note": "Its cell has 45 Å², with an electrode strained by up to 2%.", "r²SCAN+rVV10": -0.57, "PBEsol": -0.53, "LDA": -0.85, "RPBE": 0.04}, {"member": "Hf₀.₅Zr₀.₅O₂", "note": "Its cell has 45 Å², with an electrode strained by up to 3%.", "r²SCAN+rVV10": -0.49, "PBEsol": -0.46, "LDA": -0.77, "RPBE": 0.1}, {"member": "ZrO₂", "note": "Its cell has 46 Å², with an electrode strained by up to 3%.", "r²SCAN+rVV10": -0.53, "PBEsol": -0.49, "LDA": -0.82, "RPBE": 0.09}], "agreement": {"margin": 0.05, "all methods": {"on_each_member's_sign": {"agree": 0, "disagree": 2, "too_close_to_tell": 1}, "on_each_pair's_order": {"agree": 1, "disagree": 0, "too_close_to_tell": 2}}, "PBEsol against r²SCAN+rVV10": {"on_each_member's_sign": {"agree": 3, "disagree": 0}, "on_each_pair's_order": {"agree": 1, "disagree": 0, "too_close_to_tell": 2}, "mean_difference": 0.0367, "mean_absolute_difference_as_percent_of_the_mean_size": 6.9, "mean_absolute_difference_in_changes_between_members_as_percent_of_their_mean_size": 12.5}, "LDA against r²SCAN+rVV10": {"on_each_member's_sign": {"agree": 3, "disagree": 0}, "on_each_pair's_order": {"agree": 1, "disagree": 0, "too_close_to_tell": 2}, "mean_difference": -0.283, "mean_absolute_difference_as_percent_of_the_mean_size": 53.5, "mean_absolute_difference_in_changes_between_members_as_percent_of_their_mean_size": 12.5}, "RPBE against r²SCAN+rVV10": {"on_each_member's_sign": {"agree": 0, "disagree": 2, "too_close_to_tell": 1}, "on_each_pair's_order": {"agree": 1, "disagree": 0, "too_close_to_tell": 2}, "mean_difference": 0.607, "mean_absolute_difference_as_percent_of_the_mean_size": 114.5, "mean_absolute_difference_in_changes_between_members_as_percent_of_their_mean_size": 37.5}}}]}